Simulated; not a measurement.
{"formula": "SrMnOSe", "space_group": "P2_1/m", "property": "band gap and magnetic moments under pressure", "method": {"name": "r²SCAN, from cells of slightly less and more volume with the shape and atoms relaxed, at 0 K", "program": "dft", "known_error": "In our tests of r²SCAN on nine mostly stiff crystals without moments, the gap's dE/d ln V was on average 1.0 eV from the measured one and its dE/dP 7 meV per GPa, though a soft crystal's error per GPa can be many times that, and those tests say nothing of a magnet's slopes."}, "notes": ["The remaining notes are on the crystal's structure and ground state.", "r²SCAN can choose the wrong magnetic order, or give one to a crystal that really has none."], "caution": "Some of these results are doubtful; see the notes after them.", "structure": {"cell": {"a": 6.951, "b": 4.144, "c": 7.058, "beta": 118.63}, "sites": [["Sr", "2e", 0.1257, 0.25, 0.3666], ["Mn", "2e", 0.5602, 0.25, 0.1704], ["O", "2e", 0.8167, 0.25, 0.4401], ["Se", "2e", 0.6797, 0.25, 0.8797]], "relaxed_in": "r²SCAN", "starting_structure": "a calculated one from the Open Quantum Materials Database"}, "values": {"gap_slope_with_pressure_meV_per_GPa": 7.7, "gap_slope_with_log_volume_eV": -0.32, "least_direct_gap_slope_with_log_volume_eV": -0.32, "log_moment_slope_with_log_volume": 0.18, "hydrostatic_bulk_modulus_GPa": 41.0}, "ground_state": {"method": "r²SCAN", "program": "dft", "energy_above_hull_meV_per_atom": 70, "band_gap_eV": 2.05, "magnetic_order": "antiferromagnetic"}, "notes_on_the_results": {"notes": ["With 2% less and more volume (steps of 0.02 in ln V), and the shape and atoms relaxed, in the same magnetic order, the pressure changes by +0.85 and −0.79 GPa, which is a bulk modulus of 41.0 GPa. Each 1% of volume changes a by 0.47%, b by 0.12% and c by 0.33%, and the angles too.", "The r²SCAN gap changes by +3 meV when squeezed and by −10 meV when stretched, so dE/d ln V is −0.32 eV and dE/dP is 7.7 meV per GPa. The two sides differ, so that slope is rough.", "The gap stays direct, so the least direct gap has nearly the same slope.", "The integral of the spin density's size, which is 1.18 μB per atom, changes by −0.37% when squeezed and by +0.35% when stretched, so d ln m/d ln V is 0.18.", "A slope of under 1 eV in the volume is within the method's error, so even its sign is unsure.", "The remaining notes are on the crystal's structure and ground state.", "The crystal's relaxation began in space group P4/nmm with 8 atoms in the primitive cell, and didn't keep that symmetry.", "The pattern of the opposed spins is in doubt, since the order that was lowest in rougher runs seems to lack a change of structure by which the ground state gained.", "Without a U, the gap in r²SCAN of a compound with moments on an open d shell can be several times too narrow."]}, "run_times": {"this_property": ["r²SCAN relaxation in a fixed cell, 7 runs (16 atoms, 135 k-points, spin-polarised): from 50 s (2 steps) to 1.8 min (5 steps) on 16 vCPUs (AMD EPYC), summing to 8.8 min.", "r²SCAN single point, 3 runs (8 atoms, spin-polarised): from 15 s to 21 s (both of those: 210 k-points) on 16 vCPUs (AMD EPYC), summing to 54 s.", "r²SCAN single point with band energies, 3 runs (8 atoms, spin-polarised): from 16 s (224 k-points, bands at 61 k-points) to 19 s (210 k-points, bands at 36 k-points) on 16 vCPUs (AMD EPYC), summing to 54 s.", "Together these used 2.8 vCPU-hours."]}}